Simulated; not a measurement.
{"formula": "Ag5ZnIn", "space_group": "P4/mmm", "property": "electric field gradients and quadrupole couplings", "method": {"name": "r²SCAN", "program": "dft", "known_error": "In our tests on 74 crystals, 83 quadrupole couplings of various elements lay typically 10% from the measured ones, and within 25% four times in five, though small ones can be far off."}, "notes": ["Spin–orbit coupling is left out, which can move the gradients at and beside In. In our tests it moved some heavy elements' by next to nothing, and Bi's in Bi₂Se₃ by over half."], "caution": "Some of these results are doubtful; see the notes after them.", "values": {"sites": null}, "structure": {"cell": {"a": 4.274, "c": 7.059}, "sites": [["Ag", "1a", 0, 0, 0], ["Ag", "4i", 0, 0.5, 0.286], ["Zn", "1b", 0, 0, 0.5], ["In", "1c", 0.5, 0.5, 0]], "relaxed_in": "r²SCAN", "starting_structure": "a calculated one from the Alexandria database"}, "ground_state": {"method": "r²SCAN", "program": "dft", "energy_above_hull_meV_per_atom": 87, "magnetic_order": "none"}, "notes_on_the_results": {"notes": ["The gradients are for atoms at rest. Vzz is the tensor's principal value of largest size, in 10²¹ V/m², and η its asymmetry. C_Q is the size of eQVzz/h, for ¹¹⁵In, which has spin 9/2 and Q = +772 mb (Stone, IAEA, INDC(NDS)-0833, 2021). A site's number counts its element's sites in the structure's order. None is given as a value, since a gradient at In didn't settle.", "The gradient at In didn't settle, since its Vzz of about −2.27 changes by 0.75 on a coarser mesh of k-points.", "Vzz at other sites: Ag1 −2.42, Ag2 +2.18, Zn +0.60. Vzz at Zn is unsure, since it changes much with the k-points.", "At another element's site that isn't called unsure, a coarser mesh of k-points may change the gradient by up to a quarter, or by 0.04 × 10²¹ V/m² where it is small."]}, "run_times": {"this_property": ["r²SCAN single point with electric field gradients (7 atoms, 3,072 k-points): 10 s on 16 vCPUs (AMD EPYC).", "r²SCAN single point with electric field gradients (7 atoms, 1,440 k-points): 14 s on 4 vCPUs (AMD EPYC).", "Together these used 3.6 vCPU-minutes."]}}